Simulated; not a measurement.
{"formula": "CaAu10Al2", "space_group": "Fmmm", "property": "optical response and colour of a metal", "method": {"name": "r²SCAN", "program": "dft", "known_error": "In our tests on 21 metals, its reflectance near 633 nm missed the measured one by 4 percentage points in the median, but by 19 to 28 in copper, TiN and AuAl₂, and in an earlier test by 38 in VN."}, "notes": ["The spectrum is that of independent particles, without local fields or spin–orbit coupling. The free electrons' damping isn't calculated, but taken as 0.1 eV. The transitions between bands are smeared by 0.1 eV, and their lifetimes, which would smooth peaks and dips, are left out.", "A reflectance is a flat surface's at normal incidence, and the colour is that of its mirror reflection in daylight. They and ε are means over polarisations. The film is free-standing and has that mean ε, and the sunlight is AM1.5G. The sphere is far smaller than the wavelength, and a value for a range is a mean over photon energy.", "r²SCAN puts the filled d bands of Au too high, so any transitions from them begin too low, in a true metal by some tenths of an eV.", "The lowest plasmon is taken as the first energy at which ε₁ rises through zero with an ε₂ under 2, or under 5 if that zero is sharp."], "structure": {"cell": {"a": 5.581, "b": 12.331, "c": 14.196}, "sites": [["Ca", "4a", 0, 0, 0], ["Au", "8e", 0.25, 0.25, 0], ["Au", "16m", 0, 0.1147, 0.3735], ["Au", "16m", 0, 0.154, 0.1644], ["Al", "8d", 0.25, 0, 0.25]], "relaxed_in": "r²SCAN", "starting_structure": "a calculated one from the Alexandria database"}, "values": {"unscreened_plasma_energy_of_free_electrons_eV": 5.02, "least_unscreened_plasma_energy_over_polarisations_eV": 4.66, "polarisation_of_plasmon_and_onset": "along a", "lowest_plasmon_eV": null, "interband_onset_eV": null, "reflectance_percent": {"450 nm": 64, "550 nm": 74, "633 nm": 74, "650 nm": 74}, "permittivity_at_633_nm": {"ε1": -16, "ε2": 16}, "interband_ε2": {"0.5 eV": 103, "0.75 eV": 77, "1 eV": 56, "1.25 eV": 35, "1.5 eV": 24, "2 eV": 15, "3 eV": 6.5, "5 eV": 5.1}, "plasmonic_quality_−ε1/ε2_at_633_nm": 0.97, "colour_CIELAB": {"L*": 88, "a*": -3, "b*": 7, "C*": 8}, "sunlight_absorbed_by_an_opaque_piece_percent": 26, "daylight_through_a_10_nm_film_percent": 28, "width_of_hyperbolic_range_eV": 0.0, "absorption_of_a_small_sphere_in_water_um2_per_um3": {"400 to 700 nm": 22, "700 to 1350 nm": 3.1}, "mean_interband_ε2_from_800_to_2500_nm": 57}, "ground_state": {"method": "r²SCAN", "program": "dft", "energy_above_hull_meV_per_atom": 11, "magnetic_order": "none"}, "notes_on_the_results": {"notes": ["The free electrons' plasma energy is 5.02 eV (5.3 along a, 5.1 along b and 4.7 along c). The plasmon is given for light polarised along a, where the crystal conducts best. That polarisation's ε₁ first rises through zero at 6.41 eV, but with an ε₂ of 3.1 that is too damped to count as a plasmon. With such a loss a zero counts only if its width is under a fifth of its energy, and this one's width is more than that energy. That polarisation has no plasmon up to 22 eV.", "For light polarised along a, the ε₂ of the transitions between bands is already over 1 at 0.3 eV, the lowest energy that is looked at, so no onset is given.", "At 633 nm, by axis, ε is −21 + 9.5i along a, −9.9 + 18i along b and −16 + 20i along c. Depending on the polarisation, it reflects 84% along a, 65% along b and 72% along c, a contrast of 20 points by the unrounded values.", "The absorption of a small sphere of it in water has no strong, clear peak between 0.5 and 5 eV, but rises to 84 μm² per μm³ by 5 eV. The sphere's plasmon needs ε₁ near −3.5 and a small ε₂.", "From 4.38 eV to 4.69 eV, ε₁ is negative for one polarisation and positive for another, and that is the widest of several such stretches. But to count as hyperbolic it has to be larger in size than ε₂ in both, and no such range is 0.05 eV wide. Within that stretch it comes nearest at 4.52 eV, where ε is −1.6 + 5.1i along a, 0.24 + 5.7i along b and −1.4 + 5.5i along c."]}, "run_times": {"this_property": ["r²SCAN single point with independent-particle optics (13 atoms, 256 k-points, 128-point k-mesh for the optics, 181 bands, k·p interpolation between the k-points): 3.0 min on 4 vCPUs (AMD EPYC)."]}}